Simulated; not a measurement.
{"formula": "CuAlCr4Se8", "space_group": "F-43m", "property": "magnetic ordering temperature, exchange couplings and magnons", "method": {"name": "r²SCAN fit to collinear orders' energies, with a classical Monte Carlo", "program": "The DFT code and UppASD 6.0.2", "known_error": "On insulators in our tests, it came within a quarter of the measured ordering temperature for 8 of 17, and was mostly too high."}, "notes": ["The couplings are from the energies of collinear orders, with the relaxed crystal held. 11 runs were made, in cells of up to 28 atoms. The k-meshes have 32 to 64 points.", "The Curie–Weiss temperature is much rougher than an ordering temperature, and can have the wrong sign where couplings compete.", "A coupling's neighbours are the number of such pairs that an atom of its first site has, on average.", "With the same couplings, quantum spins S would have mean-field and Curie–Weiss temperatures (S + 1)/S times as large as these classical ones.", "For Cr, Mn, Fe and Ni, r²SCAN's couplings are about 1.2 to 2.2 times too strong (judging by Alaei et al., arXiv:2504.15764). Classical spins order too low, which partly hides that in the temperature.", "The remaining notes are on the crystal's structure and ground state.", "r²SCAN can choose the wrong magnetic order, or give one to a crystal that really has none."], "caution": "Some of these results are doubtful; see the notes after them.", "values": {"curie_temperature_K": 39, "mean_field_temperature_K": 204, "curie_weiss_temperature_K": 204, "model_keeps_the_order": true, "magnon_bandwidth_meV": 59, "mean_spins_with_what_they_induce_μB": {"Cr": 3.0}, "chief_couplings": [{"pair": "Cr–Cr", "distance_Å": 3.6, "neighbours": 3, "J_meV": 16.0}, {"pair": "Cr–Cr", "distance_Å": 3.82, "neighbours": 3, "J_meV": 4.9}, {"pair": "Cr–Cr", "distance_Å": 6.42, "neighbours": 12, "J_meV": 0.31}, {"pair": "Cr–Cr", "distance_Å": 7.42, "neighbours": 6, "J_meV": -1.3}, {"pair": "Cr–Cr", "distance_Å": 7.42, "neighbours": 6, "J_meV": -0.9}]}, "structure": {"cell": {"a": 10.488}, "sites": [["Cu", "4a", 0, 0, 0], ["Al", "4c", 0.25, 0.25, 0.25], ["Cr", "16e", 0.6287, 0.6287, 0.6287], ["Se", "16e", 0.3827, 0.3827, 0.3827], ["Se", "16e", 0.8671, 0.8671, 0.8671]], "relaxed_in": "r²SCAN", "starting_structure": "a calculated one from the Materials Project"}, "ground_state": {"method": "r²SCAN", "program": "dft", "energy_above_hull_meV_per_atom": 0, "magnetic_order": "ferromagnetic"}, "notes_on_the_results": {"notes": ["They are fitted to E = −Σ J e·e over pairs of unit vectors, so a positive J favours parallel spins. There are 5 couplings, out to 7.4 Å, which take in those of longer bonds. The fit misses the energies by 0.35 meV per spin, where those energies span 44 meV per spin.", "All of one atom's couplings add up to: Cr +52.8 meV.", "In the model this order is stable against every small turn, so no spiral, canting or other order lies lower.", "The order's stiffness depends on distant couplings, which stand in for all longer ones, so the Monte Carlo's figure is rough.", "The magnons are from linear spin-wave theory without anisotropy, and the stiffness D of ħω = Dq² is 4.9 meV Å². That is an exchange stiffness A of 0.08 pJ/m. But the long waves depend too much on distant couplings for that to be given as a value.", "The remaining notes are on the crystal's structure and ground state.", "The gap depends on the magnetic order: on the k-points of the final runs in r²SCAN, an order with opposed spins at +2.2 meV per Cr has a gap about 0.4 eV wider than the given order's.", "Without a U, the gap in r²SCAN of a compound with moments on an open d shell can be several times too narrow."]}, "run_times": {"this_property": ["r²SCAN single point, 3 runs (14 atoms, 4×4×4 k-mesh, spin-polarised): 23 to 34 s each on 4 vCPUs (AMD EPYC), summing to 85 s.", "r²SCAN single point, 8 runs (28 atoms, spin-polarised): from 18 s to 41 s (both of those: 32 k-points) on 16 vCPUs (AMD EPYC), summing to 4.0 min.", "UppASD, classical Heisenberg Monte Carlo temperature scan with the model's ground state and spin waves (4 spins and 60 couplings per cell, supercells of some thousands of spins): 21 s on 16 vCPUs (AMD EPYC).", "Together these used 76 vCPU-minutes."]}}